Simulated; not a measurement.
{"formula": "VTe4", "space_group": "P4/mcc", "property": "altermagnetism and spin splitting", "method": {"name": "r²SCAN+rVV10", "program": "dft", "known_error": "Its classing of a given order agreed with a second analysis for all 137 antiferromagnets in our tests, so it is as sure as the calculated order and structure."}, "notes": ["These values belong to the calculated collinear order, which may well not be the real one, and another order would have others.", "The values leave out spin–orbit coupling.", "The remaining notes are on the crystal's structure and ground state.", "r²SCAN+rVV10 can choose the wrong magnetic order, or give one to a crystal that really has none."], "caution": "The crystal's structure or ground state is in some doubt; see the notes after the results.", "structure": {"cell": {"a": 6.391, "c": 7.184}, "sites": [["V", "2a", 0, 0, 0.25], ["Te", "8m", 0.1408, 0.3173, 0]], "relaxed_in": "r²SCAN+rVV10", "starting_structure": "a calculated one, made by putting other elements into a structure from the Materials Project or the Crystallography Open Database and relaxing it with the learned potential PET-OMat"}, "values": {"is_altermagnet": false, "largest_spin_moment_within_a_sphere_μB": 1.83}, "ground_state": {"method": "r²SCAN+rVV10", "program": "dft", "energy_above_hull_meV_per_atom": 86, "magnetic_order": "antiferromagnetic"}, "notes_on_the_results": {"notes": ["In the calculated order, spins are parallel out to 3.59 Å, and opposed in all of the V–V pairs at 6.39 Å and in none at 7.18 Å. The real crystal's pattern can be another.", "It isn't an altermagnet, since a translation takes one spin's atoms to the other's, which makes the two spins' bands the same at every k-point. None of the orders that were searched is one.", "The remaining notes are on the crystal's structure and ground state.", "Learned potentials relaxed some other structures of this formula and put them higher, and DFT didn't calculate them, so one may still be lower.", "Calculated moments can open a gap as narrow as this crystal's in one that is really a metal, as r²SCAN's do in TaSe₂, though a real gap may also be wider."]}}